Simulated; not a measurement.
{"material": "P6₃/mcm Hf₅Al₃N(10-10) on Pm-3m CuAu₃(110)", "family": "joints between two conductors", "design": {"substrate": "CuAu3", "film": "Hf5Al3N", "fit": 1}, "method": "One abrupt interface between two stoichiometric slabs in vacuum, at 0 K, with the film strained to the substrate. Indices are on the axes of each space group's standard setting. Each crystal was relaxed beforehand in r²SCAN+rVV10 in VASP. The learned potential PET-MAD ranked its faces and endings, and with D3 chose the arrangement, and but for magnetic metals and some other magnets set the film's thinning and inner displacements and each slab's far face, which DFT holds as they are. r²SCAN+rVV10 in our DFT code (PAW, 480 eV, dipole correction) relaxed up to 6 Å on each side of the interface, and the same atoms of each slab alone, for up to three pairs of endings. The values are those of the pair with the highest work of separation less the cost of its two cuts, which is the potential's less what the bare slabs gain in DFT.", "check_against_measurements": {"summary": "The works were compared with published values for 30 pairs. The 6 pairs of solid elements, whose values rest on estimated surface energies, were 0.27 J/m² off (root mean square), but the 24 of a metal on a carbide, nitride or boride, mostly measured as liquid drops and then raised by 28% (the median by which the solid metals' calculated surface energies exceed their liquids' measured surface tensions), were 1.3 J/m² too high on average, and their differences hardly beat predicting none (1.15 against 1.26 J/m²). The work functions of 41 faces, nearly all of elements, were 0.31 eV off, and 0.11 eV too low on average. Works between other compounds, and the distance, are unchecked. About a fifth of the library was added after this comparison: most of its magnets, ordered alloys and semimetals, every crystal of over 24 atoms, and those with Pr, Nd or a noble gas.", "properties": {"work of separation": {"bar": "missed, with an error in a change of 1.18 J/m², against a bar of 0.45 and 1.44 for predicting no change", "least_change_taken_as_resolved": "1.45 J/m²"}, "contact potential": {"bar": "missed, with an error in a change of 0.41 eV, against a bar of 0.30 and 0.82 for predicting no change", "least_change_taken_as_resolved": "0.45 eV"}}}, "warnings": ["Nothing tests how far the two crystals would react in time, or whether this interface could be grown. Other faces, endings or oxygen contents can give very different values."], "caution": "Some of these results are doubtful; see the notes after them.", "substrate": {"formula": "CuAu3", "space_group": "Pm-3m", "lattice_lengths_A": [3.999, 3.999, 3.999], "face": "(110)", "cells_in_the_ending": 1, "outer_planes_before_relaxing": "Au, CuAu at 1.4 Å, Au₂ at 2.8 Å (the cut goes through a plane of Au₂, and leaves it partly filled, with Au)", "on_the_relaxed_bare_face": "each element's outermost atom lies at a depth of 0.0 Å for Au and 1.2 Å for Cu", "bare_work_function_eV": 4.86}, "film": {"formula": "Hf5Al3N", "space_group": "P6_3/mcm", "lattice_lengths_A": [8.031, 8.031, 5.629], "face": "(10-10)", "cells_in_the_ending": 1, "outer_planes_before_relaxing": "Al₂, Hf₂ at 0.5 Å, Hf₂ at 1.2 Å, Hf₂Al₂N₂ at 2.8 Å", "on_the_relaxed_bare_face": "each element's outermost atom lies at a depth of 0.0 Å for Al, 0.5 Å for Hf and 2.9 Å for N", "note": "The lattice lengths are the unstrained crystal's, and the bare levels the strained film's.", "bare_work_function_eV": 4.69}, "fit": "1 cell of Hf₅Al₃N(10-10) on 2 of CuAu₃(110), with [0001] along [1-10], in 45.2 Å² and 76 atoms; the film is strained by +0.5% and −0.4% in the plane and +0.1% along its normal", "values": {"work_of_separation_J_per_m2": 4.04, "shortest_distance_across_A": 2.5, "contact_potential_eV": -0.17}, "standard_errors": {}, "definitions": {"work_of_separation_J_per_m2": "The energy to part the interface into two relaxed slabs, with the film still strained.", "shortest_distance_across_A": "The shortest distance between an atom of the substrate and one of the film.", "contact_potential_eV": "The film's work function less the substrate's, on the bare faces that join."}, "search": ["the learned potential PET-MAD, with D3's dispersion, relaxed 30 placings of 3 pairs of endings, and has a work of separation of 4.26 J/m² for this one", "CuAu₃ ends, before relaxing and in one cell of its face, in Au, CuAu at 1.4 Å, Au₂ at 2.8 Å (the cut goes through a plane of Au₂, and leaves it partly filled, with Au)", "Hf₅Al₃N ends, before relaxing and in one cell of its face, in Al₂, Hf₂ at 0.5 Å, Hf₂ at 1.2 Å, Hf₂Al₂N₂ at 2.8 Å"], "other_endings": ["in the same DFT with CuAu₃ ending in Au₂, CuAu at 1.4 Å, Au₂ at 2.8 Å, which ranks 0.22 J/m² behind: contact potential −0.40 eV and work of separation 3.69 J/m², with a bare work function of 5.09 eV for CuAu₃ and Al–Au nearest across (its joined cell's furthest atom, of Au, moved 1.68 Å; less sure, for a rearranged joined cell)", "in the same DFT with CuAu₃ ending in CuAu, Au₂ at 1.4 Å, CuAu at 2.8 Å, which ranks 0.52 J/m² behind: contact potential −0.05 eV and work of separation 3.41 J/m², with a bare work function of 4.74 eV for CuAu₃ and Al–Cu nearest across (its joined cell's furthest atom, of Au, moved 1.87 Å; less sure, for a rearranged joined cell)"], "bonding": "shortest distance across 2.50 Å (Al–Au, the film's atom first); contacts within 1.17 times their covalent radii and 0.7 Å of both atoms' shortest: Al–Au 15.5 per nm² at 2.50–2.85 Å, Al–Cu 4.4 per nm² at 2.54–2.55 Å, Hf–Au 26.5 per nm² at 2.73–3.24 Å, Hf–Cu 4.4 per nm² at 2.91–2.97 Å", "structure": {"cell_A": [[0.0, 5.655, 0.0], [-7.998, 0.0, 0.0], [0.0, 0.0, 40.32]], "symbols": "Au Cu Au Au Au Cu Au Au Au Cu Au Au Au Cu Au Au Au Cu Au Au Au Cu Au Au Au Cu Au Au Au Cu Au Au Au Cu Au Au Au Cu Au Au Al Al Hf Hf Hf Hf Hf Hf Al Al N N Hf Hf Hf Hf Al Al Al Al Hf Hf Hf Hf Hf Hf Al Al N N Hf Hf Hf Hf Al Al", "substrate_atoms": 40, "positions_from_the_learned_potential_A": [[-2.0, 4.53, 6.51], [-4.0, 5.65, 7.73], [-4.0, 2.82, 7.6], [-2.0, 1.32, 8.85], [-2.0, 4.13, 9.18], [-4.0, 2.77, 10.47], [-4.0, 0.05, 10.48], [-2.0, 4.24, 11.89], [-2.0, 1.41, 11.89], [-4.0, 0.0, 13.31], [-4.0, 2.83, 13.31], [-2.08, 1.44, 14.77], [-2.08, 4.26, 14.71], [-4.01, 2.84, 16.31], [-4.0, 0.04, 16.36], [-1.85, 4.12, 17.53], [-1.75, 1.37, 17.63], [-3.25, 5.55, 19.16], [-4.49, 2.89, 19.19], [-1.55, 0.08, 21.16], [-5.99, 4.53, 6.51], [-7.99, 5.65, 7.73], [-7.99, 2.82, 7.6], [-6.0, 1.32, 8.85], [-6.0, 4.13, 9.18], [-0.0, 2.77, 10.47], [-8.0, 0.05, 10.48], [-6.0, 4.24, 11.89], [-6.0, 1.41, 11.89], [0.0, 0.0, 13.31], [0.0, 2.83, 13.31], [-5.92, 1.43, 14.75], [-5.92, 4.26, 14.71], [-0.01, 2.84, 16.01], [-0.01, 5.64, 15.97], [-6.16, 4.27, 17.5], [-6.27, 1.48, 17.55], [-7.93, 1.36, 19.6], [-7.89, 4.09, 19.71], [-5.66, 0.11, 19.94], [-2.37, 2.88, 33.81], [-5.48, 5.6, 33.81], [-7.92, 4.23, 33.11], [-7.92, 1.4, 33.33], [-3.01, 0.0, 32.43], [-4.84, 2.81, 32.43], [-2.12, 2.84, 30.92], [-5.73, 5.62, 30.92], [-7.16, 2.68, 30.9], [-0.69, 0.12, 30.9], [-3.92, 4.23, 30.89], [-3.92, 1.4, 30.89], [-4.83, 2.8, 29.32], [-3.02, 0.01, 29.32], [-7.92, 4.23, 28.66], [-7.93, 1.4, 28.52], [-5.53, 5.6, 28.09], [-2.31, 2.87, 28.09], [-6.31, 2.86, 26.76], [-1.53, 5.59, 26.76], [-3.92, 4.23, 26.19], [-3.91, 1.4, 26.33], [-7.02, 5.65, 25.53], [-0.82, 2.81, 25.53], [-6.1, 2.83, 23.89], [-1.75, 5.63, 24.0], [-3.14, 2.76, 23.97], [-4.7, 0.06, 23.95], [-7.93, 4.23, 23.93], [-7.93, 1.4, 23.95], [-0.83, 2.81, 22.41], [-7.02, 5.65, 22.41], [-3.9, 4.23, 21.68], [-3.87, 1.41, 21.64], [-2.07, 2.75, 19.74], [-6.32, 2.68, 21.07]], "relaxed_positions_A": [[-2.0, 4.53, 6.51], [-4.0, 5.65, 7.73], [-4.0, 2.82, 7.6], [-2.0, 1.32, 8.85], [-2.0, 4.13, 9.18], [-4.0, 2.77, 10.47], [-4.0, 0.05, 10.48], [-2.0, 4.24, 11.89], [-2.0, 1.41, 11.89], [-4.0, 0.0, 13.31], [-4.0, 2.83, 13.31], [-2.11, 1.45, 14.79], [-2.1, 4.28, 14.71], [-4.03, 2.85, 16.36], [-4.01, 0.05, 16.42], [-1.84, 4.12, 17.52], [-1.77, 1.36, 17.65], [-3.22, 5.52, 19.17], [-4.48, 2.96, 19.14], [-1.51, 0.05, 21.19], [-5.99, 4.53, 6.51], [-7.99, 5.65, 7.73], [-7.99, 2.82, 7.6], [-6.0, 1.32, 8.85], [-6.0, 4.13, 9.18], [-0.0, 2.77, 10.47], [-8.0, 0.05, 10.48], [-6.0, 4.24, 11.89], [-6.0, 1.41, 11.89], [0.0, 0.0, 13.31], [0.0, 2.83, 13.31], [-5.91, 1.44, 14.76], [-5.91, 4.28, 14.71], [-0.01, 2.85, 16.01], [-0.03, 5.66, 15.96], [-6.22, 4.3, 17.49], [-6.29, 1.51, 17.55], [-7.95, 1.35, 19.62], [-7.89, 4.08, 19.71], [-5.66, 0.12, 19.91], [-2.34, 2.87, 33.83], [-5.44, 5.59, 33.83], [-7.89, 4.22, 33.13], [-7.89, 1.39, 33.35], [-2.97, -0.0, 32.45], [-4.8, 2.8, 32.44], [-2.08, 2.84, 30.93], [-5.7, 5.61, 30.94], [-7.12, 2.67, 30.92], [-0.65, 0.11, 30.92], [-3.89, 4.22, 30.91], [-3.89, 1.4, 30.91], [-4.79, 2.8, 29.33], [-2.98, -0.0, 29.34], [-7.88, 4.22, 28.68], [-7.89, 1.39, 28.54], [-5.5, 5.59, 28.11], [-2.28, 2.86, 28.11], [-6.28, 2.85, 26.78], [-1.5, 5.58, 26.78], [-3.89, 4.22, 26.2], [-3.88, 1.39, 26.35], [-6.98, 5.65, 25.53], [-0.79, 2.8, 25.54], [-6.07, 2.83, 23.9], [-1.7, 5.62, 24.0], [-3.13, 2.75, 23.98], [-4.64, 0.05, 23.96], [-7.9, 4.22, 23.91], [-7.9, 1.38, 23.94], [-0.81, 2.79, 22.41], [-6.97, 5.65, 22.42], [-3.9, 4.21, 21.68], [-3.84, 1.41, 21.64], [-2.06, 2.76, 19.76], [-6.29, 2.66, 21.04]], "largest_force_eV_per_A": 0.023}, "notes_on_the_results": {"warnings": ["The joined cell has rearranged, moving an atom of Au in CuAu₃ by 1.7 Å and an atom of Al in Hf₅Al₃N by 3.2 Å, and another search could end elsewhere.", "The crystals have begun to react or mix, and the values include that. These atoms have lost at least half of their shortest bonds to their own crystal, and are bonded to the other: 1 Al of Hf₅Al₃N (from Hf to Au)."]}, "run_times": ["structure search with the learned potential PET-MAD and D3 (76 atoms): 327 s on 16 vCPUs (AMD EPYC).", "r²SCAN+rVV10 relaxation of a slab in our DFT code, 7 runs (36 to 76 atoms): 44 to 322 s each on 16 vCPUs (AMD EPYC, Intel Xeon).", "r²SCAN+rVV10 single point of a slab in our DFT code, 7 runs (36 to 76 atoms): 38 to 282 s each on 16 vCPUs (AMD EPYC)."]}